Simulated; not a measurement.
{"formula": "Sc2S3", "space_group": "C2/m", "property": "point defect", "of": {"defect": "Hf on Sc's site", "site": ["Sc", "4g", 0, 0.3328, 0]}, "method": {"name": "r²SCAN supercell at one k-point, searched from several starting structures in PBEsol, corrected for its size, and set against HSE06's band edges", "program": "VASP 6.6.1, with our DFT code for the band edges and the permittivity, and pydefect 0.10.1 for the correction"}, "notes": ["Charges from +1 to −1 were calculated, in a supercell of 50 atoms whose images lie 10.4 Å apart. There, at one mean-value k-point, away from Γ, VASP relaxed twelve defect structures with PBEsol, and then, with r²SCAN, the best at each charge that the defect held. A relaxation stops, often at its first step in the second functional, once it is predicted to gain under 4 meV more in the first or 8 meV in the second, and that gain is counted. One that runs out of steps may have up to 50 meV left. The size correction (after Kumagai and Oba) uses a static permittivity of 20 to 22 by axis. Of three sites it is on the one that is lowest at a charge of +1, by 0.05 and 0.13 eV in PBEsol. Its other charges were started only there, and on another site its levels may differ.", "Only the nearest neighbours are listed, so longer bonds may be left out.", "The remaining notes are on the crystal's structure and ground state.", "The gap in r²SCAN is typically 20 to 30% too narrow, by our tests."], "caution": "Some of these results are doubtful; see the notes after them.", "values": {"host_band_gap_eV": 1.92, "stable_charges": [1, 0], "transition_levels": [{"charges": "+1/0", "above_valence_band_eV": 1.9, "below_conduction_band_eV": 0.01, "kind": "shallow donor"}], "formation_energy_with_fermi_level_at_valence_band_top_eV": {"+1": -1.87, "0": 0.03}, "formation_energy_with_fermi_level_in_mid_gap_eV": -0.91, "growth_for_these_energies": {"favours_the_defect": "most", "chemical_potentials_from_elements_at_0_K_eV": {"Hf": -1.69, "Sc": -2.69}, "in_equilibrium_with": ["solid HfS₂ from the Materials Project", "solid Sc₃S₄ (structure by analogy)"]}}, "structure": {"cell": {"a": 6.404, "b": 11.076, "c": 6.37, "beta": 109.55}, "sites": [["Sc", "2a", 0, 0, 0], ["Sc", "2d", 0, 0.5, 0.5], ["Sc", "4g", 0, 0.3328, 0], ["S", "4i", 0.2622, 0, 0.7556], ["S", "8j", 0.2487, 0.338, 0.7595]], "relaxed_in": "r²SCAN", "starting_structure": "a calculated one from the Materials Project"}, "ground_state": {"method": "r²SCAN", "program": "our DFT code", "energy_above_hull_meV_per_atom": 0, "magnetic_order": "none"}, "notes_on_the_results": {"notes": ["Aligned by the mean electrostatic potential, HSE06's valence-band top lies 0.30 eV below r²SCAN's, and its conduction-band bottom 0.29 eV above r²SCAN's, whose gap is 1.33 eV with the supercell's settings. Unless it is said below, a deep level stays put while those edges move, so its depth changes by that edge's shift.", "The level (+1/0) is shallow: no deeper state of its electron was found by a search that began in PBEsol, and a hydrogen-like model with a calculated band mass of 0.47 free-electron masses binds it by roughly 0.015 eV.", "At a charge of +1, it has 6 S at 2.53 to 2.57 Å, where Sc had 6 S at 2.55 to 2.62 Å.", "Where Hf has a partly filled d or f shell, its levels are less sure, since r²SCAN misplaces such a shell. At a charge of −1 the extra electrons spread widely from each of the search's usual starting structures that settled in PBEsol, whose conduction band lies too low. So four distorted starting structures were relaxed again at a k-point where that band lies 0.41 eV higher. None gave a settled structure with those electrons localised in the gap. A DX centre isn't ruled out.", "With the Fermi level less than 1.87 eV above the valence-band top its energy is below zero, so it would form until it had pushed the Fermi level back.", "Another form of this crystal is 4 meV per atom lower, so this one may be unstable to a distortion that this supercell can't hold."], "on_the_method": {"known_error": "Twenty donors' levels were 0.15 eV from measured ones on average, but the seven deeper than 0.1 eV were 0.4 off and the worst 1.4; formation energies were 0.5 eV off for Schottky and Frenkel pairs, nearly all in halides, and a like calculation of neutral oxygen vacancies was 0.8 eV off."}}, "run_times": {"this_property": ["Our DFT code, r²SCAN single point (10 atoms, 36 k-points): 8 s on 4 vCPUs (AMD EPYC).", "Our DFT code, HSE06 single point with band energies (10 atoms, 80 k-points, bands at 2 k-points): 86 s on 16 vCPUs (AMD EPYC).", "Our DFT code, r²SCAN single point with band energies (10 atoms, 100 k-points, bands at 4 k-points): 8 s on 4 vCPUs (AMD EPYC).", "Our DFT code, r²SCAN DFPT Γ-point phonons, permittivity and Born charges with their ground state (10 atoms, 80 k-points, further k-points of its own for the field's response): 44 s on 16 vCPUs (AMD EPYC).", "pydefect, finite-size charge corrections, 11 runs: 2 to 3 s each on 4 vCPUs (AMD EPYC), summing to 26 s.", "Its runs, timed or not, include those on the perfect crystal, and any on an element, but not those behind its hull of competing phases."]}}